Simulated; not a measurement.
{"step": "Si3H8* → SiH3SiH2* + SiH3*", "covered_by": "Cl*, 10 in the cell, or 9.0 a nm²", "face": "CoSi₂(111)", "about": "Part of a network of reactions for the thermal atomic layer deposition of CoSi2 on itself. In rev-vdW-DF2 it had the lowest surface energy of 18 endings of 9 low-index faces that aren't polar, each in its smallest cell, at chemical potentials midway between those of the film's equilibria with its two neighbouring solids. In rev-vdW-DF2's tests of this slab with Cl, CO and an adatom, a finer k-mesh than the energies' moved an energy of adsorption by up to 0.02 eV (1.6%), a wider cell (where the site was the same) by 0.01 eV (1.2%), and more held layers by 0.09 eV (7.5%), where the percentages are of those energies' mean size.", "method": "Plane-wave PAW DFT in our DFT code. rev-vdW-DF2 made the structures and vibrations, from starts that learned potentials proposed, and r²SCAN+rVV10, optB88-vdW and RPBE are single points on those structures. optB88-vdW is close kin to rev-vdW-DF2, so their agreement shows little. RPBE has no dispersion, so it binds large fragments too weakly, to the slab and to each other. A star marks what is adsorbed. Energies are electronic, with no zero-point energy unless they say so. PET-MAD ran with D3 dispersion. The slab is Co36Si72, with its lowest 54 atoms held, in a cell of 1.12 nm² by 30 Å, with a dipole correction. Its k-mesh is 2×2 shifted for structures and 3×3 shifted for energies, which are extrapolated from a Gaussian smearing of 0.2 eV. Each energy had a search for lower electronic states. rev-vdW-DF2's also tested for a magnet, and the other methods have spin only where it found one. In a bond or a structure the slab's atoms are marked (s) and the layer's (l), and z is from the slab's highest atom under the layer alone. Atoms count as bonded within 1.22 times the sum of their covalent radii plus 0.1 Å, and hollows of different stacking aren't told apart. Wavenumbers are with the slab held still, so by the reduced mass the stretch of a bond to one of its atoms is too low, by up to about half where that atom is much the lighter. The layer is held still too, so the stretch of a heavy atom's bond to one of its light atoms can be several times too low. The layer's copies are spectators, and whatever the equation names is added to them. Every structure has that same count, which stay whole on the slab but are arranged anew, and its energy is taken against the layer alone, as its own search arranged it, which needn't be the lowest way. What is added can squeeze the spectators into the rest of a small cell, which can cost more than on a wide face at this coverage. Only a metal atom that is added, bare or in a complex, may bond to spectators, and not if one of its ligands is their like. Any other bond to one counts as another species, and so as another step. Whether such a layer would form, or last at a process's temperature, isn't tested here. Each reactant and product is at its lowest found, in a cell of its own with the whole layer. But Si3H8* was sought by landing the free molecule, so a lower form may lie behind a barrier. A path may pass through such a form, and the values still count from the given one.", "the_layer_alone_in_rev-vdW-DF2": {"copies_by_their_bonds": {"Cl to 1 Si": 9, "Cl to 1 Co and 1 Si": 1}, "it_rebuilds_the_face": "It moves atoms of the slab by up to about 1.5 Å."}, "search": "The learned potential PET-MAD began 36 scans and 80 guesses with the bonds half made, tried tops in 64 further arrangements of the spectators, and refined the lowest. DFT tried 1 of its lowest paths, and a lower one may exist. Moves between sites, of the spectators too, are taken to be faster than the step.", "known_errors": ["Against 15 barriers of small molecules on Ru, Rh, Ir and NiAl, derived from measurements (three are those of functionals that match molecular beams, one of them RPBE), the mean absolute error was 0.41 eV (46% of the mean size) in rev-vdW-DF2, 0.50 (55%) in r²SCAN+rVV10, 0.35 (39%) in optB88-vdW and 0.16 (18%) in RPBE. On average rev-vdW-DF2 put the 7 from the gas 0.56 eV (77%) too low, the 5 splittings on the surface 0.29 eV (31%) too low and the 3 recombinations 0.28 eV (22%) too high. In rev-vdW-DF2, 29 differences between them of over 0.2 eV (0.87 on average) were 58% off, and 86% had the right sign. So rev-vdW-DF2 missed our pass mark (0.2 eV and 25%, with differences under 50% off and 85% right in sign). RPBE met it. Trends between faces are barely tested. No measured case had a halogen, a precursor or a large ligand, or was on Mo or a silicide.", "That check is of clean faces. Among spectators only two values were checked, water's binding among O on Ru and CO's barrier to burning among O on Rh (with 0.44 of a layer, against the measured 0.5), and the mean absolute error was 0.18 eV (20% of the mean size) in rev-vdW-DF2, 0.33 (37%) in r²SCAN+rVV10, 0.18 (21%) in optB88-vdW and 0.27 (30%) in RPBE. These are too few for a pass.", "A lower arrangement may exist. A fragment that is no step's reactant has seldom had such a start.", "Of 161 random states and tops on covered faces, a search twice as long from another seed found one lower by over 0.1 eV for 29 (18%), by 1.12 eV at most, and only a higher one for 25. It found one for 1 of the 2 that had none.", "In 14 random cases with no spin in the narrower cells, VASP's r²SCAN+rVV10 gave the saddles' heights over their two ends within 0.008 eV of this program's on average (1.0% of their mean size), and 0.04 eV at worst."], "outcome": "On the lowest proposed path DFT couldn't converge this step's saddle, so the barrier is only an estimate, which may be too high or too low. The top is no stationary point: DFT relaxed it with its reacting coordinates held where PET-MAD's path was highest, and with springs on any other bond within the adsorbate that was about to part. Its distances from the slab were held too, as a first relaxation slid away from that point or was otherwise unsound. ", "top_above_the_reactants_eV": {"clean": {"rev-vdW-DF2": 0.76, "r²SCAN+rVV10": 0.73, "optB88-vdW": 0.88, "RPBE": 0.97}}, "top_above_the_free_molecule_eV": {"clean": {"rev-vdW-DF2": 0.24, "r²SCAN+rVV10": 0.24, "optB88-vdW": 0.26, "RPBE": 1.26}}, "top_above_the_products_eV": {"clean": {"rev-vdW-DF2": 2.59, "r²SCAN+rVV10": 3.16, "optB88-vdW": 2.3, "RPBE": 2.45}}, "reaction_energy_eV": {"covered": {"rev-vdW-DF2": 1.31, "r²SCAN+rVV10": 0.61, "optB88-vdW": 1.83, "RPBE": 3.81, "range": "3.20 eV, 169% of their mean size (1.22 eV without RPBE)", "signs": "agree"}, "clean": {"rev-vdW-DF2": -1.83, "r²SCAN+rVV10": -2.43, "optB88-vdW": -1.42, "RPBE": -1.48}}, "in_rev-vdW-DF2": {"apart": {"Si3H8*": "it lies clear of the slab", "SiH3SiH2*": "Si to 1 Co and 1 Si", "SiH3*": "Si to 1 Co and 3 Si"}, "at_the_top": {"bonds_to_the_slab_Å": "none, and the nearest contact is 4.23 Å", "own_bonds_Å": {"Si1–H2": 1.49, "Si1–H3": 1.49, "Si1–H4": 1.5, "Si1–Si5": 2.33, "Si5–H6": 1.48, "Si5–H7": 1.49, "Si8–H9": 1.48, "Si8–H10": 1.49, "Si8–H11": 1.48}, "bader_charge_e": 0.33, "bader_charges_e": {"Si1": 2.23, "Si5": 1.13, "Si8": 2.02}, "work_function_eV": {"the_layer_alone": 5.88, "with_it": 4.96}, "moment_of_the_cell_μB": 0.3, "wavenumbers_cm-1": "114i 34 35 46 60 67 72 88 159 170 218 264 296 381 386 425 492 571 599 814 890 898 909 912 914 2131 2153 2156 2160 2188 2206 2216 2233", "to_the_nearest_spectators_Å": ["H6–Cl(l) 2.77", "H11–Cl(l) 2.92", "H9–Cl(l) 3.13"], "structure_Å": "Si1 0.00 0.00 4.88; H2 0.44 -0.62 6.17; H3 0.68 -0.65 3.73; H4 0.31 1.46 4.91; Si5 -2.29 -0.38 4.72; H6 -3.05 -0.15 3.47; H7 -3.12 -0.18 5.94; Si8 -1.78 -4.54 4.47; H9 -0.47 -4.56 3.77; H10 -1.69 -4.98 5.89; H11 -2.93 -5.13 3.74; Cl(l) -4.91 0.48 1.51; Cl(l) -4.64 -5.80 1.48; Cl(l) 0.96 -2.95 1.49"}}, "notes": ["The top's structure and vibrations were found without spin. Its single point has spin, which lowers it by 0.02 eV in rev-vdW-DF2.", "The two faces' tops are bound in unlike ways, so their difference includes a change of path.", "Where a top lies below the reactants or the products, the barrier is only the rise to the higher of those.", "In RPBE the reactant lies above the free molecule at this structure, so barriers and rates from that state mean little there."], "doubts": ["Some of these results are doubtful; see the notes after them."], "notes_on_the_results": {"doubts": ["Si3H8*, with the layer, moves an atom of the slab by about 1.46 Å, so it doesn't simply lie on the face as that was cut.", "In rev-vdW-DF2 1 of 4 starts of SiH3SiH2* didn't stay as they were. The lowest of those bonded to a spectator, or changed or pushed off one, 1.04 eV above the given state.", "SiH3SiH2* on the clean face is 0.34 eV higher in rev-vdW-DF2 in the lowest pose found with no bond past the usual limit.", "The top, with the layer, moves an atom of the slab by about 1.44 Å, so it doesn't simply lie on the face as that was cut."]}, "run_times": ["a search for a fragment's layers with the learned potential PET-MAD (126 atoms): 2,509 s on 16 vCPUs (AMD EPYC).", "anneals by molecular dynamics, and relaxations with a learned potential, and not DFT (118 atoms): 99 s on one shared H100.", "relaxations with a learned potential, and not DFT (118 atoms): 2 s on one shared H100.", "rev-vdW-DF2 relaxation of a slab in our DFT code, 4 runs (118 atoms): 76 to 116 s each on 16 vCPUs (AMD EPYC).", "rev-vdW-DF2 single point on a slab in our DFT code, with a search for lower electronic states, 4 runs (118 to 129 atoms): 38 to 697 s each on 16 vCPUs (AMD EPYC).", "a search for a fragment's poses with the learned potential PET-MAD (119 atoms): 894 s on 16 vCPUs (AMD EPYC).", "a search for a step's saddles with the learned potential PET-MAD, 2 runs (119 to 129 atoms): 2,141 to 3,535 s each on 16 vCPUs (AMD EPYC).", "a search for a fragment's poses among spectators with the learned potential PET-MAD (129 atoms): 1,280 s on 16 vCPUs (Intel Xeon).", "rev-vdW-DF2 search for a saddle and its ends in our DFT code, with the learned potential PET-MAD choosing the steps (129 atoms): 1,398 s on 16 vCPUs (AMD EPYC).", "r²SCAN+rVV10 single point on a slab in our DFT code, with a search for lower electronic states (118 atoms): 235 s on 16 vCPUs (AMD EPYC).", "optB88-vdW single point on a slab in our DFT code, with a search for lower electronic states (118 atoms): 89 s on 16 vCPUs (AMD EPYC).", "RPBE single point on a slab in our DFT code, with a search for lower electronic states (118 atoms): 58 s on 16 vCPUs (AMD EPYC).", "rev-vdW-DF2 relaxation of a held top in our DFT code, with the learned potential PET-MAD choosing the steps (129 atoms): 110 s on 16 vCPUs (AMD EPYC).", "r²SCAN+rVV10 single point on a slab in our DFT code, with a search for lower electronic states (129 atoms): 791 s on 32 vCPUs (AMD EPYC).", "optB88-vdW single point on a slab in our DFT code, with a search for lower electronic states (129 atoms): 407 s on 32 vCPUs (Intel Xeon).", "RPBE single point on a slab in our DFT code, with a search for lower electronic states (129 atoms): 255 s on 32 vCPUs (AMD EPYC).", "rev-vdW-DF2 force constants of an adsorbate by finite differences in our DFT code, 2 runs (129 atoms): 514 to 805 s each on 16 vCPUs (AMD EPYC, Intel Xeon)."]}